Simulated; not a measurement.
{"formula": "YTaFe4", "space_group": "F-43m", "property": "orbital make-up of the electronic states", "method": {"name": "r²SCAN, with Löwdin's projections of the states", "program": "our DFT code", "known_error": "In our tests on 61 crystals, our DFT code and VASP agreed within 0.05 eV on a centre and 1 point on a share nine times in ten, but another choice of orbitals often changes a share by 10 to 60% of itself, and typically moves a centre by 0.1 eV, or by 0.3 for an early metal's d and 0.7 for a metal's p."}, "notes": ["Our DFT code projects the states on free atoms' orbitals, made orthogonal by Löwdin's method, and our own script averages over energy, so counts and shares are approximate.", "A shell's centre is the mean energy of the middle 80% of its filled states, over all its element's atoms, and its marks are the means around their 10% and 90% points. Its count includes its share of the bonds, so a formally empty shell has one too.", "Energies are from the Fermi level, and states are counted down to −12 eV, or −17 for Y 4d and Ta 5d. A shell may have gaps between its marks, so its centre is a mean and needn't be a level. Weight in a distant band can pull a mark far out, and the centre too.", "Densities of states are of both spins, and are converged to about 5%, except beside narrow peaks and in dips. Those at the Fermi level are averaged over about 0.1 eV, so beside a steep edge they take in its tail.", "The rest of the states lies in shells that aren't named, such as most elements' outer s, or in no orbital, as between the atoms. Most metals' empty p shells aren't projected on, so their neighbours' counts and shares take in part of that weight.", "The d shell of Y is wide enough to take in part of the neighbours' states, so its weight in the filled states and at the Fermi level can be too high.", "These states are calculated without spin–orbit coupling, which would split Ta 5d.", "The remaining notes are on the crystal's structure and ground state.", "r²SCAN puts the magnetic metals Cr, Fe and Co too low in energy beside many of their compounds, so one that has been made can seem unstable, most of all where that element is among its competing phases.", "The magnetic orders were compared without spin–orbit coupling, which is strong on Ta, and can change which is lowest.", "r²SCAN can give a metal moments that are too large, or that the real one lacks, and can choose the wrong order."], "structure": {"cell": {"a": 7.11}, "sites": [["Y", "4a", 0, 0, 0], ["Ta", "4c", 0.25, 0.25, 0.25], ["Fe", "16e", 0.6246, 0.6246, 0.6246]], "relaxed_in": "r²SCAN", "starting_structure": "a calculated one from the Alexandria database"}, "values": {"filled_shells": {"Y 4d": {"electrons_per_atom": 2.5, "centre_eV": -2.49, "lower_mark_eV": -4.8, "upper_mark_eV": -0.7}, "Ta 5d": {"electrons_per_atom": 3.9, "centre_eV": -2.33, "lower_mark_eV": -4.3, "upper_mark_eV": -0.8}, "Fe 3d": {"electrons_per_atom": 6.7, "centre_eV": -2.53, "lower_mark_eV": -4.2, "upper_mark_eV": -0.9}}, "states_at_the_fermi_level_per_eV_per_atom": 0.59, "mean_states_per_eV_per_atom_in_ranges_from_the_fermi_level": {"−1.5 to 0 eV": 1.15, "−0.3 to 0 eV": 0.54, "0 to 0.3 eV": 0.58, "0 to 1.5 eV": 1.06}, "shares_at_the_fermi_level_percent": {"Fe 3d": 49, "Ta 5d": 20, "Y 4d": 11, "the rest": 21}, "states_at_the_fermi_level_per_eV_per_atom_of_its_element": {"Y 4d": 0.38, "Ta 5d": 0.72, "Fe 3d": 0.43}}, "ground_state": {"method": "r²SCAN", "program": "our DFT code", "energy_above_hull_meV_per_atom": 100, "magnetic_order": "ferrimagnetic"}, "notes_on_the_results": {"notes": ["Within 1.5 eV of the Fermi level the density of states, per eV and atom and averaged over about 0.1 eV, is highest (2.36) at −1.10 eV. It stays above half of that from −1.43 to −0.73 eV. Within 1.5 eV of the Fermi level it is lowest (0.27) at −0.35 eV."]}, "run_times": {"this_property": ["Our DFT code, r²SCAN single point with density of states (6 atoms, 9×9×9 k-mesh, 16×16×16 k-mesh for the density of states, spin-polarised): 62 s on 4 vCPUs (AMD EPYC)."]}}